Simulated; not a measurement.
{"formula": "Fr2NaCmBr6", "space_group": "Fm-3m", "property": "lattice thermal conductivity", "of": {"temperature_K": 600}, "method": {"name": "the phonons' Boltzmann equation with three-phonon, four-phonon and isotope scattering but none by spins, and wave-like tunnelling between branches, on forces from r²SCAN+rVV10", "program": "The DFT code, phono3py 4.13 and FourPhonon 1.3, with our own scripts for the force constants", "known_error": "In our tests near 300 K, some in PBEsol, crystals that were too anharmonic for this method or had imaginary modes came out at 0.3 to 4 times the measured value."}, "notes": ["The crystal is taken as perfectly ordered, and any mixing of its elements on one kind of site, as in a solid solution, would usually lower the conductivity, and greatly if their masses differ widely.", "The forces are those of the ferromagnetic state that was calculated, at 0 K. Heat that the spins carry is left out, and so is their scattering of phonons. That scattering would lower the lattice's part, above all where the spins are disordered. In our test at 300 K, MnF₂, MnO and MnTe, and NiO and Fe₂O₃ with a U, came out at 0.7 to 1.4 times their measured conductivities, but Cr₂O₃ at 3.4 times.", "Fr and Cm are each taken as one isotope, and the defects that radioactive decay leaves in a real crystal, which lower its conductivity, are left out.", "Wavevectors q are in the reciprocal axes of the conventional cell.", "The vibrations are calculated without spin–orbit coupling, which can shift them with such heavy atoms.", "We haven't tested the vibrations of any compound of Np, Pu, Am or Cm against measurement.", "The remaining notes are on the crystal's structure and ground state.", "Nearly all the compounds of Cm and Fr from which the hull is built are copies of like elements' compounds, so a missing competing phase is likelier than usual.", "The gap of a halide in r²SCAN+rVV10 is typically 25 to 35% too narrow, by our tests.", "With spin–orbit coupling a gap in r²SCAN+rVV10 is usually too narrow, so it needn't be nearer the real one than the gap without.", "r²SCAN+rVV10 can choose the wrong magnetic order, or give one to a crystal that really has none."], "caution": "Some of these results are doubtful; see the notes after them.", "values": {"conductivity_W_per_m_K": null}, "structure": {"cell": {"a": 11.361}, "sites": [["Fr", "8c", 0.25, 0.25, 0.25], ["Na", "4a", 0, 0, 0], ["Cm", "4b", 0.5, 0.5, 0.5], ["Br", "24e", 0.2509, 0, 0]], "relaxed_in": "r²SCAN+rVV10", "starting_structure": "a guess, made by putting other elements into another crystal's structure, with its cell estimated from like compounds, by learned potentials and a fit to DFT's volumes"}, "ground_state": {"method": "r²SCAN+rVV10", "program": "dft", "energy_above_hull_meV_per_atom": 0, "magnetic_order": "ferromagnetic", "kind_of_order_is_decided_in_this_method": false}, "notes_on_the_results": {"notes": ["The conductivity isn't settled, since in displacements as large as thermal motion's at 600 K the cubic forces are 38.7% of the harmonic ones, and we trust force constants of the lattice at rest only up to 30%. The fitted force constants give no imaginary phonon.", "Its phonons' widths are on average 62.7% of their frequencies, counting none as over 100%, where we trust this perturbation theory only up to 8%. Without four-phonon scattering, whose calculated rates are unsure once they are so high, the mean width would be 25.8%. The solution itself came to 0.14 W/(m K), as a mean over directions. That and the figures below may be far off, and count as no values. In our tests, crystals that were too anharmonic mostly came out at 0.4 to 0.9 times their measured conductivities, but CuI at 4 times. The force constants were fitted to the forces in 52 randomly displaced supercells, with Born charges found by perturbation theory with PBEsol+U, on the crystal as relaxed in that, with a U of 4 eV on Cm.", "The heat capacity is 1.12 MJ/(m³ K). In displacements as large as classical thermal motion's, the cubic forces are 39% of the harmonic ones. The strongest bonds set that figure, which says little of a loosely held atom. Over all the modes, most of which carry little heat, the phonons' widths are on average 62.7% of their frequencies, and would be 25.8% without four-phonon scattering. Four-phonon collisions make 49% of the scattering of those that carry the heat.", "Half of the heat is carried by phonons below 41 cm⁻¹, and nine tenths below 153, in a spectrum that reaches 209 and whose widest gap runs from 79 to 133. Half is carried by free paths of over 0.40 nm, in modes that hold 4.1% of the heat capacity. Half is carried by phonons that are faster than 1.3 km/s, and half by those that live longer than 0.33 ps. These medians follow whichever modes still carry the heat, so more scattering can raise them.", "By frequency, in steps of 20 cm⁻¹ from zero, the shares of the heat are 28, 22, 5, 5, 0, 0, 10, 23, 3 and 4%, with 1% above 200. By branch, counted from the lowest at each wavevector, the first 6 carry 7, 7, 8, 1, 1 and 21%, and the other 24 together 54%.", "These are the 8 modes with the largest shares of the heat on this mesh of 729 wavevectors, each with its number of equivalent wavevectors, its frequency, speed and lifetime, and their joint share: branch 6 at q = (1/9, 1/9, 1/9), ×8, 13 cm⁻¹, 2.3 km/s, 3.3 ps, 9.4%; branch 6 at q = (2/9, 0, 0), ×6, 17 cm⁻¹, 2.2 km/s, 2.8 ps, 5.3%; branch 3 at q = (1/3, 1/9, 1/9), ×24, 15 cm⁻¹, 1.3 km/s, 1.4 ps, 2.9%; branch 6 at q = (2/9, 2/9, 0), ×12, 21 cm⁻¹, 1.9 km/s, 1.1 ps, 2.6%; branch 23 at q = (7/9, 1/3, 1/9), ×48, 145 cm⁻¹, 1.7 km/s, 0.35 ps, 2.1%; branch 23 at q = (7/9, 5/9, 1/9), ×48, 144 cm⁻¹, 1.6 km/s, 0.34 ps, 1.8%; branch 6 at q = (1/3, 1/9, 1/9), ×24, 24 cm⁻¹, 1.6 km/s, 0.50 ps, 1.6%; branch 2 at q = (1/9, 1/9, 1/9), ×8, 9 cm⁻¹, 1.5 km/s, 1.3 ps, 1.5%. The modes nearest Γ also stand for the longer waves that the mesh misses, so their shares, and those of the lowest frequencies, depend on the mesh. The four-phonon rates are sampled at random, so the lifetime and share of a mode that is scattered mostly that way can be far off.", "It would be 41% higher without four-phonon scattering, the same with one isotope of each element, and 1% higher by relaxation times. Tunnelling between modes gives 71% of it, or 0.10 W/(m K), which is left out of the shares of the heat above. Our own correction for the longest sound waves, which phono3py's mesh samples poorly, gives 2% of the conductivity. In grains of 100 nm, whose walls scatter every phonon, it is 0.14 W/(m K), or 100% as much. That includes 0.10 W/(m K) of tunnelling, which was calculated again with the walls' scattering added to the modes' widths. Of the heat in those grains, tunnelling aside, half is carried below 42 cm⁻¹ and nine tenths below 153, and the lowest three branches carry 22%. Tunnelling isn't calculated again for the mean values without four-phonon scattering and with one isotope of each element, but is held at 0.10 W/(m K).", "By the fitted force constants, the lowest optical mode at Γ is 8 cm⁻¹, with 100% of its kinetic energy on Br; and the lowest mode of the waves that double the cell, at X, is 12 cm⁻¹, moving the atoms mostly across the wavevector, with 100% of its kinetic energy on Br. Under 40 cm⁻¹ the fit can be off by tens of cm⁻¹, and can hide a weak instability. A mode can be low because its atoms are heavy, so these shares needn't show which atom is held most loosely.", "At 600 K its phonons are strongly damped. Heat then also shifts their frequencies, which is left out, and can change the value by a third or more.", "In its harmonic spectrum, by frozen waves, a mode at Γ or on the zone's boundary is too soft, beside the calculation's noise, to be sure of its frequency or that it's real.", "The remaining notes are on the crystal's structure and ground state.", "The magnetic order is undecided, since the lowest states are too close to rank with confidence. The spins lie 8.0 Å or more apart and hardly couple, so they would be paramagnetic at all but the lowest temperatures.", "The gap depends on the order: in r²SCAN+rVV10 and on the same k-points, another state, with opposed spins and no net moment, has a gap that is 0.09 eV wider."]}, "run_times": {"this_property": ["Drawing of randomly displaced supercells: 1 s on 4 vCPUs (AMD EPYC).", "r²SCAN+rVV10 single point, 56 runs (spin-polarised): from 92 s (30 atoms, 4 k-points) to 6.0 min (40 atoms, 4 k-points) on 16 vCPUs, summing to 3.4 h.", "PBEsol+U single point (10 atoms, 3×3×3 k-mesh, spin-polarised): 8 s on 4 vCPUs (Intel Xeon).", "PBEsol+U relaxation, 2 runs (10 atoms, spin-polarised): 41 s (5×5×5 k-mesh, 2 steps) and 47 s (3×3×3 k-mesh, 6 steps) on 4 vCPUs (Intel Xeon).", "PBEsol+U single point with band energies, 2 runs (10 atoms, 5×5×5 k-mesh, spin-polarised): 29 s (bands at 2 k-points) and 33 s (bands at 22 k-points) on 4 vCPUs (Intel Xeon).", "PBEsol+U DFPT permittivity and Born charges with their ground state (10 atoms, 3×3×3 k-mesh, 4×4×4 k-mesh for the field's response in a reduced basis, 8×8×8 k-mesh for the sum of the electric susceptibility, spin-polarised): 3.8 min on 4 vCPUs (Intel Xeon).", "phono3py and FourPhonon, phonon Boltzmann transport with three-phonon scattering and randomly sampled four-phonon processes, after a fit of force constants to given forces (10 atoms, 729 three-phonon q-points): 49 s on 16 vCPUs (AMD EPYC).", "Together these used 56 vCPU-hours."]}}